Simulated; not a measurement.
{"formula": "BaAu3Sn", "space_group": "P4/nmm", "property": "electric field gradients and quadrupole couplings", "method": {"name": "r²SCAN", "program": "dft", "known_error": "These runs use's own PAW data, which differ from the ground state's."}, "notes": ["The gradients are for atoms at rest. Vzz is the tensor's principal value of largest size. A coupling is the size of eQVzz/h, for the isotope's tabulated quadrupole moment Q (Stone, IAEA, INDC(NDS)-0833, 2021). A site's number counts its element's sites in the structure's order.", "Spin–orbit coupling is left out, which can move the gradients at and beside Au and Sn. In our tests it moved some heavy elements' by next to nothing, and Bi's in Bi₂Se₃ by over half."], "caution": "Some of these results are doubtful; see the notes after them.", "values": {"sites": {"Ba": {"Vzz_1e21_V_per_m2": 1.05, "asymmetry": 0.0, "isotope": "137Ba", "quadrupole_coupling_size_MHz": 6.02, "highest_NQR_line_MHz": 3.01}, "Au1": {"Vzz_1e21_V_per_m2": -15.1, "asymmetry": 0.0, "Vzz_axis": "along c (towards a neighbouring Sn)", "isotope": "197Au", "quadrupole_coupling_size_MHz": 200, "highest_NQR_line_MHz": 100}, "Au2": {"Vzz_1e21_V_per_m2": -22.0, "asymmetry": 0.8, "Vzz_axis": "towards a neighbouring Sn", "isotope": "197Au", "quadrupole_coupling_size_MHz": 292, "highest_NQR_line_MHz": 160}, "Sn": {"Vzz_1e21_V_per_m2": 5.02, "asymmetry": 0.0}}}, "structure": {"origin_choice": 2, "cell": {"a": 6.732, "c": 5.676}, "sites": [["Ba", "2a", 0.75, 0.25, 0], ["Au", "2c", 0.25, 0.25, 0.2086], ["Au", "4e", 0, 0, 0.5], ["Sn", "2c", 0.25, 0.25, 0.7365]], "relaxed_in": "r²SCAN", "starting_structure": "a guess, made by putting other elements into a structure that a learned potential had relaxed, and scaling its cell"}, "ground_state": {"method": "r²SCAN", "program": "dft", "energy_above_hull_meV_per_atom": 13, "magnetic_order": "none"}, "notes_on_the_results": {"notes": ["By Löwdin's projections in the DFT code, Au1's d orbitals hold 9.71 electrons, and dxy + dx²−y² − (dxz + dyz)/2 − dz² is +0.05, with z along the axis of Vzz; Au2's d orbitals hold 9.73 electrons, and dxy + dx²−y² − (dxz + dyz)/2 − dz² is +0.09, with z along the axis of Vzz. These counts move charge from anions to cations, so they compare only between sites with like neighbours, and to about 0.03 electron. A positive imbalance makes Vzz more positive, but uneven p orbitals, which aren't counted, often outweigh it.", "The gradient at Au1 and Au2 is less sure than the known error says. Those of linear gold(I) were 11 to 38% too small, and those of square-planar gold(III) up to 1.9 mm/s off, most of all where the measured one is near zero.", "At Ba and Sn, a coarser mesh of k-points may change the gradient by up to a quarter, or by 0.04 × 10²¹ V/m² where it is small."]}, "run_times": {"this_property": ["r²SCAN single point with electric field gradients (10 atoms, 1,440 k-points): 88 s on 4 vCPUs (Intel Xeon).", "r²SCAN single point with electric field gradients on a coarser k-mesh as a check (10 atoms, 700 k-points): 43 s on 4 vCPUs (Intel Xeon).", "r²SCAN single point (10 atoms, 360 k-points): 43 s on 4 vCPUs (Intel Xeon).", "Together these used 12 vCPU-minutes."]}}